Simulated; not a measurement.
{"formula": "LuCoGe2", "space_group": "Cmcm", "property": "orbital make-up of the electronic states", "method": {"name": "r²SCAN, with Löwdin's projections of the states", "program": "our DFT code", "known_error": "In our tests on 61 crystals, our DFT code and VASP agreed within 0.05 eV on a centre and 1 point on a share nine times in ten, but another choice of orbitals often changes a share by 10 to 60% of itself, and typically moves a centre by 0.1 eV, or by 0.3 for an early metal's d and 0.7 for a metal's p."}, "notes": ["Our DFT code projects the states on free atoms' orbitals, made orthogonal by Löwdin's method, and our own script averages over energy, so counts and shares are approximate.", "A shell's centre is the mean energy of the middle 80% of its filled states, over all its element's atoms, and its marks are the means around their 10% and 90% points. Its count includes its share of the bonds, so a formally empty shell has one too.", "Energies are from the Fermi level, and states are counted down to −12 eV, or −17 for Lu 5d, Ge 4s and Ge 4p. A shell may have gaps between its marks, so its centre is a mean and needn't be a level. Weight in a distant band can pull a mark far out, and the centre too.", "Densities of states are of both spins, and are converged to about 5%, except beside narrow peaks and in dips. Those at the Fermi level are averaged over about 0.1 eV, so beside a steep edge they take in its tail.", "The rest of the states lies in shells that aren't named, such as most elements' outer s, or in no orbital, as between the atoms. Most metals' empty p shells aren't projected on, so their neighbours' counts and shares take in part of that weight.", "The d shell of Lu is wide enough to take in part of the neighbours' states, so its weight in the filled states and at the Fermi level can be too high.", "r²SCAN puts Lu's filled 4f levels too high, so their centre is too shallow.", "These states are calculated without spin–orbit coupling, which would split Lu 4f.", "The remaining notes are on the crystal's structure and ground state.", "A real form can lie above another if it is made at high pressure or temperature. DFT can also misrank two forms, as r²SCAN puts rutile above anatase, and hcp Co above bcc.", "r²SCAN puts the magnetic metals Cr, Fe and Co too low in energy beside many of their compounds, so one that has been made can seem unstable, most of all where that element is among its competing phases."], "caution": "The crystal's structure or ground state is in some doubt; see the notes after the results.", "structure": {"cell": {"a": 4.035, "b": 16.531, "c": 4.052}, "sites": [["Lu", "4c", 0, 0.1114, 0.25], ["Co", "4c", 0, 0.3213, 0.25], ["Ge", "4c", 0, 0.4557, 0.25], ["Ge", "4c", 0, 0.7493, 0.25]], "relaxed_in": "r²SCAN", "starting_structure": "a calculated one from the Materials Project"}, "values": {"filled_shells": {"Lu 5d": {"electrons_per_atom": 2.2, "centre_eV": -3.21, "lower_mark_eV": -9.4, "upper_mark_eV": -0.5}, "Lu 4f": {"electrons_per_atom": 14.0, "centre_eV": -5.32, "lower_mark_eV": -5.4, "upper_mark_eV": -5.3}, "Co 3d": {"electrons_per_atom": 8.1, "centre_eV": -1.71, "lower_mark_eV": -3.7, "upper_mark_eV": -0.6}, "Ge 4s": {"electrons_per_atom": 1.3, "centre_eV": -9.34, "lower_mark_eV": -11.7, "upper_mark_eV": -4.6}, "Ge 4p": {"electrons_per_atom": 2.9, "centre_eV": -3.79, "lower_mark_eV": -7.9, "upper_mark_eV": -1.1}}, "states_at_the_fermi_level_per_eV_per_atom": 0.4, "mean_states_per_eV_per_atom_in_ranges_from_the_fermi_level": {"−1.5 to 0 eV": 0.99, "−0.3 to 0 eV": 0.47, "0 to 0.3 eV": 0.4, "0 to 1.5 eV": 0.34}, "shares_at_the_fermi_level_percent": {"Co 3d": 42, "Lu 5d": 25, "Ge 4p": 23, "Ge 4s": 4, "the rest": 6}, "states_at_the_fermi_level_per_eV_per_atom_of_its_element": {"Lu 5d": 0.41, "Lu 4f": 0.002, "Co 3d": 0.67, "Ge 4s": 0.032, "Ge 4p": 0.19}}, "ground_state": {"method": "r²SCAN", "program": "our DFT code", "energy_above_hull_meV_per_atom": 51, "magnetic_order": "none"}, "notes_on_the_results": {"notes": ["Within 1.5 eV of the Fermi level the density of states, per eV and atom and averaged over about 0.1 eV, is highest (1.97) at −1.40 eV. It stays above half of that from −1.78 to −1.02 eV, which reaches beyond those 1.5 eV. Within 1.5 eV of the Fermi level it is lowest (0.26) at the upper end of that range.", "The remaining notes are on the crystal's structure and ground state.", "Another structure of this formula, one built by analogy with a form of LuNiGe₂, in space group Immm, lies 41 meV per atom below the crystal."]}, "run_times": {"this_property": ["Our DFT code, r²SCAN single point with density of states (8 atoms, 9×9×9 k-mesh, 4,624-point k-mesh for the density of states): 80 s on 16 vCPUs (Intel Xeon)."]}}